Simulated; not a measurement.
{"formula": "LaMg4Si2", "space_group": "P4_2/mnm", "property": "plasma frequency and Fermi velocity", "method": {"name": "r²SCAN", "program": "The DFT code and BoltzTraP2 26.3.1", "known_error": "In our tests on 28 metals, its plasma frequencies missed the measured ones by 13% in the median and were mostly too high, most of all in the magnets Fe and FeSn, at 1.7 and 2.6 times the measured."}, "notes": ["BoltzTraP2 interpolated the bands from 190 irreducible k-points. The sums over the Fermi surface are at 300 K, without spin–orbit coupling. The plasma frequency is Drude's, unscreened. All electrons are taken to have one mean free path λ, which isn't calculated. Correlations that make electrons heavier are left out."], "structure": {"cell": {"a": 8.455, "c": 4.276}, "sites": [["La", "2a", 0, 0, 0], ["Mg", "8i", 0.1618, 0.5914, 0], ["Si", "4f", 0.2957, 0.2957, 0]], "relaxed_in": "r²SCAN", "starting_structure": "a calculated one from the Alexandria database"}, "values": {"plasma_frequency_eV": 4.04, "rms_fermi_velocity_1e5_m_per_s": 6.69, "resistivity_times_mean_free_path_1e-16_ohm_m2": 22.1, "lowest_plasma_frequency_eV": 3.78, "highest_plasma_frequency_eV": 4.51, "resistivity_times_mean_free_path_along_best_axis_1e-16_ohm_m2": 17.8, "resistivity_times_mean_free_path_along_worst_axis_1e-16_ohm_m2": 25.1}, "ground_state": {"method": "r²SCAN", "program": "dft", "energy_above_hull_meV_per_atom": 43, "magnetic_order": "none"}, "notes_on_the_results": {"notes": ["The plasma frequency is 3.78 eV in the ab plane and 4.51 along c, with a root mean square of 4.04. On their own k-mesh, these sums have 0.30 states per eV and atom at the Fermi level.", "The resistivity times λ is 25.1 × 10⁻¹⁶ Ω m² in the ab plane and 17.8 along c, with a harmonic mean of 22.1."]}, "run_times": {"this_property": ["r²SCAN single point with band energies, 5 runs (14 atoms, 160 k-points): from 8 s (bands at 36 k-points) to 16 s (bands at 320 k-points) on 16 vCPUs (AMD EPYC), summing to 62 s.", "BoltzTraP2, band interpolation and Boltzmann transport, 3 runs (14 atoms, 6 bands): from 5 s (36 irreducible k-points) to 6 s (190 irreducible k-points) on 4 vCPUs (AMD EPYC), summing to 17 s.", "Together these used 18 vCPU-minutes."]}}